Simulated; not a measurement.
{"formula": "BaBe2CoF8", "space_group": "C2/m", "property": "refractive index and optical absorption", "method": {"name": "r²SCAN+U by independent particles, moved to HSE06's gap, without excitons, local fields, phonons or spin–orbit coupling", "program": "dft", "known_error": "We have no test on magnets, and in our tests on 54 other crystals with direct gaps over 1.2 eV, it missed the refractive index measured below the gap by 3% on average."}, "notes": ["In a magnet one shift for all transitions is crude, and those within an ion's own shell, which colour many such crystals, are missing.", "The onsets share the error of HSE06's gap. In our tests on 44 magnetic insulators of 3d metals, HSE06 missed the measured gap, mostly an edge of absorption, by 0.7 eV on average, and was usually too wide.", "Coordinates of k are in the reciprocal axes of the conventional cell.", "The remaining notes are on the crystal's structure and ground state.", "In our tests on five chlorides and bromides, the gap in r²SCAN with a U was up to 1.5 eV too narrow. We have tested no fluoride, whose gap may be several eV too narrow.", "r²SCAN+U can choose the wrong magnetic order, or give one to a crystal that really has none."], "caution": "The crystal's structure or ground state is in some doubt; see the notes after the results.", "values": {"refractive_index_at_long_wavelengths": 1.43, "electronic_permittivity": 2.04, "refractive_index_at_589_nm": 1.43, "refractive_index_at_589_nm_by_polarisation": {"along b": 1.43, "along a": 1.43, "perpendicular to the ab plane": 1.44}, "birefringence_at_long_wavelengths": 0.014, "birefringence_at_589_nm": 0.015, "abbe_number": 100, "onset_of_direct_absorption_at_1_per_μm_eV": 7.5, "onset_above_band_gap_eV": 2.29, "onset_of_direct_absorption_at_10_per_μm_eV": 9.29, "direct_absorption_at_589_nm_per_μm": 0, "efficiency_of_an_ideal_solar_cell_0.5_μm_thick_by_direct_absorption_percent": 0.0}, "structure": {"cell": {"a": 8.06, "b": 5.272, "c": 7.686, "beta": 95.42}, "sites": [["Ba", "2a", 0, 0, 0], ["Be", "4i", 0.3767, 0, 0.7123], ["Co", "2c", 0, 0, 0.5], ["F", "4i", 0.2427, 0, 0.5605], ["F", "4i", 0.3153, 0, 0.9], ["F", "8j", 0.0139, 0.2575, 0.2974]], "relaxed_in": "r²SCAN+U (U = 2.3 eV on Co)", "starting_structure": "a calculated one from the Alexandria database"}, "ground_state": {"method": "r²SCAN+U", "program": "dft", "energy_above_hull_meV_per_atom": 38, "magnetic_order": "ferromagnetic", "kind_of_order_is_decided_in_this_method": false}, "notes_on_the_results": {"notes": ["Every transition is moved up by 1.19 eV, which makes the least direct gap 5.27 eV, as in HSE06. The band gap in HSE06 is 5.21 eV, and without phonons nothing is absorbed between the two.", "The transition across r²SCAN+U's least direct gap, at the zone-boundary point k = (0.5, 0.5, 0), is forbidden or nearly so: its Kane energy 2|p|²/m is under 0.01 eV. No transition at that point up to 3.0 eV higher has a mean Kane energy of 1 eV.", "Direct absorption that is under 1 per μm, but can still matter in a thick piece, begins at the least direct gap of 5.27 eV.", "Some polarisation reaches 1 per μm at 7.48 eV, and at 8.11 eV all of them do, a spread of 0.63 eV. The first polarisation lies perpendicular to the bc plane and the last at 10° from c, 80° apart. In between, the strongest absorption falls back to 1.8 per μm, at 7.90 eV.", "Up to 12 eV, the mean ε₂, smoothed by 0.1 eV, has a peak of 1.7 at 11.8 eV.", "The remaining notes are on the crystal's structure and ground state.", "The magnetic order is undecided, since the lowest states are too close to rank with confidence."]}, "run_times": {"this_property": ["HSE06 single point with band energies (12 atoms, 36 k-points, bands at 5 k-points, spin-polarised): 24 s on 16 vCPUs (Intel Xeon).", "r²SCAN+U single point with independent-particle optics (12 atoms, 256 k-points, 91 bands, k·p interpolation between the k-points, spin-polarised): 65 s on 16 vCPUs (Intel Xeon).", "r²SCAN+U single point with independent-particle optics (12 atoms, 256 k-points, 1 k-point for the optics, 31 empty bands, spin-polarised): 31 s on 16 vCPUs (Intel Xeon).", "Together these used 32 vCPU-minutes."]}}